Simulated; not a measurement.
{"formula": "RuRh2IrGa4", "space_group": "R-3m", "property": "electric field gradients and quadrupole couplings", "method": {"name": "r²SCAN", "program": "dft", "known_error": "These runs use's own PAW data, which differ from the ground state's."}, "notes": ["The gradients are for atoms at rest. Vzz is the tensor's principal value of largest size. A coupling is the size of eQVzz/h, for the isotope's tabulated quadrupole moment Q (Stone, IAEA, INDC(NDS)-0833, 2021). A site's number counts its element's sites in the structure's order.", "Spin–orbit coupling is left out, which can move the gradients at and beside Ir. In our tests it moved some heavy elements' by next to nothing, and Bi's in Bi₂Se₃ by over half."], "caution": "Some of these results are doubtful; see the notes after them.", "structure": {"cell": {"a": 4.246, "c": 20.821}, "sites": [["Ru", "3a", 0, 0, 0], ["Rh", "6c", 0, 0, 0.2489], ["Ir", "3b", 0, 0, 0.5], ["Ga", "6c", 0, 0, 0.1237], ["Ga", "6c", 0, 0, 0.3738]], "relaxed_in": "r²SCAN", "starting_structure": "a calculated one from the Alexandria database"}, "values": {"sites": {"Ru": {"Vzz_1e21_V_per_m2": -1.31, "asymmetry": 0.0, "isotope": "101Ru", "quadrupole_coupling_size_MHz": 14.6, "highest_NQR_line_MHz": 4.37}, "Rh": {"Vzz_1e21_V_per_m2": -0.01}, "Ir": {"Vzz_1e21_V_per_m2": 2.62, "asymmetry": 0.0, "Vzz_axis": "along c (towards a neighbouring Ga)", "isotope": "191Ir", "quadrupole_coupling_size_MHz": 51.7, "highest_NQR_line_MHz": 25.9}, "Ga1": {"Vzz_1e21_V_per_m2": -0.22, "asymmetry": 0.0, "isotope": "69Ga", "quadrupole_coupling_size_MHz": 0.915, "highest_NQR_line_MHz": 0.457}, "Ga2": {"Vzz_1e21_V_per_m2": 0.37, "asymmetry": 0.0, "isotope": "69Ga", "quadrupole_coupling_size_MHz": 1.52, "highest_NQR_line_MHz": 0.761}}}, "ground_state": {"method": "r²SCAN", "program": "dft", "energy_above_hull_meV_per_atom": 3, "magnetic_order": "none"}, "notes_on_the_results": {"notes": ["By Löwdin's projections in the DFT code, Ir's d orbitals hold 8.16 electrons, and dxy + dx²−y² − (dxz + dyz)/2 − dz² is +0.01, with z along the axis of Vzz. These counts move charge from anions to cations, so they compare only between sites with like neighbours, and to about 0.03 electron. A positive imbalance makes Vzz more positive, but uneven p orbitals, which aren't counted, often outweigh it.", "The gradient at Ir is less sure than the known error says.", "At Ru, Rh, Ga1 and Ga2, a coarser mesh of k-points may change the gradient by up to a quarter, or by 0.04 × 10²¹ V/m² where it is small.", "At Rh the asymmetry comes out as 0.00. Only Vzz is given as a value, and it shows only that the gradient is near zero, since in a metal so small a one may be mostly the k-mesh's noise."]}, "run_times": {"this_property": ["r²SCAN single point with electric field gradients (8 atoms, 4,000 k-points): 2.5 min on 4 vCPUs (Intel Xeon).", "r²SCAN single point with electric field gradients on a coarser k-mesh as a check (8 atoms, 1,728 k-points): 28 s on 4 vCPUs (Intel Xeon).", "r²SCAN single point (8 atoms, 864 k-points): 22 s on 4 vCPUs (AMD EPYC).", "Together these used 13 vCPU-minutes."]}}